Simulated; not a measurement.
{"formula": "BaGa2O3S", "space_group": "Imm2", "property": "dielectric response", "method": {"name": "r²SCAN perturbation theory, at 0 K", "program": "dft", "known_error": "In our tests against measurements, in r²SCAN, electronic permittivities of main-group and closed-shell compounds were typically 4% too high (65 crystals), and static ones under 20 were 4% off (85, mostly measured at room temperature)."}, "notes": ["The indices and the reflectance, at normal incidence, hold well below the gap and above the vibrations, and the polarisability is by Clausius and Mossotti's relation. A single permittivity is a mean over directions, and the single index and the reflectance follow from the mean electronic permittivity. The principal indices are listed lowest first, and the birefringence is their spread.", "Tensors have x along a and y in the plane of a and b, and a Born tensor is that of the atom at its site's listed position, with a row for each direction of the field. An element's sites are numbered in the structure's order.", "The listed frequencies are harmonic, at Γ and transverse, with each degenerate set given once. Stability away from Γ wasn't calculated.", "The static permittivity is for a cell that keeps its shape, so it leaves out any part from a piezoelectric strain.", "The remaining notes are on the crystal's structure and ground state.", "The gap in r²SCAN is typically 20 to 30% too narrow, by our tests."], "structure": {"cell": {"a": 8.958, "b": 9.914, "c": 5.508}, "sites": [["Ba", "2a", 0, 0, 0], ["Ba", "2b", 0, 0.5, 0.3277], ["Ga", "8e", 0.195, 0.1878, 0.488], ["O", "4d", 0, 0.2013, 0.388], ["O", "8e", 0.2178, 0.1717, 0.8188], ["S", "4c", 0.3041, 0, 0.3302]], "relaxed_in": "r²SCAN", "starting_structure": "a calculated one, made by putting other elements into a structure from the Materials Project or the Crystallography Open Database and relaxing it with the learned potential PET-OMat"}, "values": {"static_permittivity": 11.8, "electronic_permittivity": 3.77, "ionic_permittivity": 8.03, "refractive_index": 1.94, "principal_refractive_indices": [1.922, 1.938, 1.962], "birefringence": 0.04, "reflectance_below_the_gap": 0.102, "electronic_polarisability_Å3_per_formula_unit": 14.0, "static_permittivity_tensor": [[12.0, 0, 0], [0, 15.3, 0], [0, 0, 8.0]], "electronic_permittivity_tensor": [[3.7, 0, 0], [0, 3.85, 0], [0, 0, 3.76]], "born_charges_e": [{"site": "Ba1", "mean": 2.68, "tensor": [[2.99, 0, 0], [0, 2.56, 0], [0, 0, 2.49]]}, {"site": "Ba2", "mean": 2.71, "tensor": [[2.88, 0, 0], [0, 2.57, 0], [0, 0, 2.67]]}, {"site": "Ga", "mean": 2.73, "tensor": [[2.54, -0.22, 0.23], [-0.25, 2.91, 0.41], [-0.13, -0.09, 2.74]]}, {"site": "O1", "mean": -2.13, "tensor": [[-3.11, 0, 0], [0, -1.81, -0.17], [0, -0.09, -1.46]]}, {"site": "O2", "mean": -2.15, "tensor": [[-1.68, -0.29, -0.26], [-0.29, -2.26, -0.46], [-0.17, -0.21, -2.5]]}, {"site": "S", "mean": -1.73, "tensor": [[-1.55, 0, 0.05], [0, -2.04, 0], [0.06, 0, -1.6]]}], "infrared_active_frequencies_cm-1": [68, 74, 88, 96, 102, 109, 113, 128, 162, 177, 186, 187, 222, 227, 239, 243, 274, 277, 289, 329, 335, 361, 371, 393, 478, 512, 521, 659, 668, 689, 776], "permittivity_that_each_adds": [1.0, 1.25, 0.0, 1.23, 0.04, 0.56, 0.5, 0.03, 0.01, 0.11, 0.07, 0.45, 0.14, 0.04, 0.0, 0.07, 0.51, 0.73, 0.01, 0.19, 0.12, 0.08, 0.02, 0.06, 0.16, 0.15, 0.04, 0.11, 0.2, 0.05, 0.08], "other_optical_frequencies_cm-1": [110, 138, 172, 217, 367, 447, 659, 772], "highest_polar_longitudinal_frequency_cm-1": 809}, "ground_state": {"method": "r²SCAN", "program": "dft", "energy_above_hull_meV_per_atom": 14, "magnetic_order": "none"}, "notes_on_the_results": {"notes": ["Of the 8.03 that the ions add to the mean permittivity, 1.25 comes from the vibration at 74 cm⁻¹ (kinetic energy 80% Ba and 13% Ga), 1.23 from that at 96 cm⁻¹ (64% Ba, 18% Ga and 12% O) and 1.00 from that at 68 cm⁻¹ (90% Ba). The polar vibrations' mean frequency, weighted by what each adds and taken over inverse squares, is 106 cm⁻¹.", "The lowest optical vibration's kinetic energy is 90% Ba, and the highest one's 95% O."]}, "run_times": {"this_property": ["r²SCAN DFPT Γ-point phonons, permittivity and Born charges with their ground state (14 atoms, 45 k-points, 96-point k-mesh for the field's response in a reduced basis): 85 s on one H100 GPU."]}}